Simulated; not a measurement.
{"material": "A free film of polar orthorhombic (Pca2₁) Hf0.5Zr0.5O2 with (001) faces, 3 layers of cations thick, at its crystal's own lattice, with 1 × (F⁻ added on the polarisation's positive face and O replaced by F on its negative one) in the cell", "series": ["A free film of polar orthorhombic (Pca2₁) Hf0.5Zr0.5O2 with (001) faces, at its crystal's own lattice, with 1 × (F⁻ added on the polarisation's positive face and O replaced by F on its negative one) in the cell. What changes is the thickness.", "A free film of polar orthorhombic (Pca2₁) Hf0.5Zr0.5O2 with (001) faces, 3 layers of cations thick, at its crystal's own lattice. What changes is what cancels the polarisation's bound charge.", "A free film of a compound in the phase polar orthorhombic (Pca2₁) with (001) faces, 3 layers of cations thick, at its crystal's own lattice, with 1 × (F⁻ added on the polarisation's positive face and O replaced by F on its negative one) in the cell. What changes is the compound."], "method": "Plane-wave PAW DFT in VASP 6.6.1, with static nuclei and a 600 eV cutoff, on a neutral periodic film of Zr3Hf3O11F2 with 14 Å of vacuum and a dipole correction. It was cut from the crystal's r²SCAN+rVV10 structure (indexed on a cell of 5.249, 5.038 and 5.061 Å at 90.0°, 90.0° and 90.0°), with a face of 5.038 × 5.249 Å at 90.0°. Hf and Zr fill alternate planes, which cross the film. Energies are on a 2×2 k-mesh that is shifted off Γ. Levels are on a 2×2 one with Γ, which can miss a band's edge, and so are HSE06's energies, as differences from r²SCAN+rVV10's. One-shot HSE06 is HSE06's energy and levels on r²SCAN+rVV10's orbitals, without self-consistency. There is no vibrational energy, substrate or electrode. The learned potential PET-MAD, with an electrostatic term of ours, relaxed 768 arrangements of a face on 1 cut of the crystal, with the inside held, and then 24 whole films. It also relaxed 3 starts made from the forms that like films take at another thickness or strain, in a smaller cell or in a like compound, or from its own with Hf and Zr exchanged. With steps from PET-MAD, r²SCAN+rVV10 relaxed 2 structures, and this is the lowest that keeps the phase. The others ended +0.01 eV from it. No larger cell was searched, and no other phase unless this film or a like one fell into it. Every atom was free, with no symmetry. The other functionals' values are single points on that structure and on its crystal's. By our own marks, a film keeps its phase if at most a twentieth of its middle layers' bonds break, as few are new, and as vectors they lie within 0.35 Å of the crystal's on average. A bond that moves by over 1.2 Å counts as broken.", "known_errors": ["We have no measured energy for this sort of ending.", "The crystals' ionisation energies in HSE06, one-shot or self-consistent, against 9 from photoemission on oxides and GaN: 7% off on average (our mark is 10%), and 3 are too large in size; the changes between them are 71% off (mark 50%), and 24 of 27 go the right way. This missed our marks.", "A search with twice the effort, from another seed, found a lower form, by over 0.02 J/m², in 3 of 34 films with an ending or moved ions that keep their phase. The largest gain was 0.09 J/m², or 8% of their mean surface energy.", "The records give the forms so found, but a film with no such start may have missed as much.", "In PBEsol, Quantum ESPRESSO's energies for each area differ from VASP's by 1.1% on average, in 82 of our bare films.", "On average over the 306 of our bare Hf0.5Zr0.5O2 films that had both, one-shot HSE06 differs from self-consistent HSE06 by 0.2% in the energy for each area, +0.05 eV (+0.6%) in the ionisation energy and +0.13 eV (+2.4%) in the gap."], "doubts": ["Some of these results are doubtful; see the notes after them."], "thickness_at_the_crystal's_density_nm": 0.76, "r²SCAN+rVV10_phase": "Of the 28 bonds that its middle has as cut, it has broken 0, and it has made 0 new. As vectors they lie 0.22 Å from the crystal's. The coordination there is 6.7. So it keeps its phase.", "energies": {"about": "The film's energy over that of its crystal and the gases, for the area of its two faces, so it's their mean. The cell takes up 2 HF and gives off 1 H2O, as free molecules at 0 K.", "surface_energy_J_per_m2": {"r²SCAN+rVV10": 1.255, "r²SCAN": 1.047, "PBEsol": 1.019, "LDA": 1.159, "one-shot HSE06": 0.986, "HSE06": 0.983, "spread_as_percent_of_the_main_value": 22}, "the_compound's_usual_phase": "monoclinic (P2₁/c)", "the_film's_energy_over_that_phase's_crystal_and_the_gases_meV_per_cation": {"r²SCAN+rVV10": 729.8, "r²SCAN": 631.6, "PBEsol": 616.4, "LDA": 681.4, "one-shot HSE06": 609.0, "HSE06": 608.0}, "its_own_crystal's_part_of_that_meV_per_cation": {"r²SCAN+rVV10": 39.3, "r²SCAN": 55.3, "PBEsol": 55.8, "LDA": 43.9, "one-shot HSE06": 66.7, "HSE06": 67.1}, "energy_of_the_change_from_the_bare_film_eV": {"for": "each pair of charges", "r²SCAN+rVV10": -4.259, "r²SCAN": -4.133, "PBEsol": -3.825, "LDA": -4.177, "one-shot HSE06": -3.873, "HSE06": -3.87, "methods_agree_on_the_sign": "yes"}}, "r²SCAN+rVV10_stress": {"about": "The film's stress beyond its crystal's, as the mean of its two faces. It's positive where a face would shrink, and x is along the cell's first axis.", "surface_stress_N_per_m": {"xx": 1.56, "yy": -0.63, "xy": 1.21}}, "r²SCAN+rVV10_polarisation": {"the_crystal's_bound_charge_by_formal_charges": "0.91 e on each face of the cell (55 μC/cm²), positive on the bottom", "opposite_charge_of_the_moved_ions_e": 1, "cations'_mean_shift_against_the_anions_along_x_y_and_the_normal_A": {"in_the_crystal": [0.0, 0.0, -0.289], "in_the_film's_middle": [0.019, -0.013, -0.341]}, "about_that_shift": "The film's is the crystal's, plus the mean change in each middle cation's offset from the centre of the 8 anions that are its nearest in the unstrained crystal. ", "that_shift_in_the_middle_along_the_crystal's_as_percent_of_it": 118}, "levels_eV": {"the_top's_vacuum_over_the_bottom's": {"r²SCAN+rVV10": 1.34, "r²SCAN": 1.34, "PBEsol": 1.24, "LDA": 1.24, "HSE06": 1.38}, "about_the_edges": "Against the vacuum beside each face. The film's own edges are its last filled and first empty levels, wherever in the film they lie. The crystal's edges are those of the bulk, placed by the mean potential at the middle layers' cations, so they leave out surface states and confinement.", "the_film's_own_edges": {"r²SCAN+rVV10": {"top": {"ionisation_energy": 7.38, "electron_affinity": 3.84}, "bottom": {"ionisation_energy": 6.04, "electron_affinity": 2.51}, "gap": 3.53}, "one-shot HSE06": {"top": {"ionisation_energy": 8.16, "electron_affinity": 3.38}, "bottom": {"ionisation_energy": 6.82, "electron_affinity": 2.05}, "gap": 4.78}, "HSE06": {"top": {"ionisation_energy": 8.15, "electron_affinity": 3.48}, "bottom": {"ionisation_energy": 6.77, "electron_affinity": 2.1}, "gap": 4.67}}, "the_crystal's_edges": {"r²SCAN+rVV10": {"top": {"ionisation_energy": 8.16, "electron_affinity": 3.58}, "bottom": {"ionisation_energy": 6.83, "electron_affinity": 2.25}, "gap": 4.58}, "one-shot HSE06": {"top": {"ionisation_energy": 8.91, "electron_affinity": 3.08}, "bottom": {"ionisation_energy": 7.58, "electron_affinity": 1.75}, "gap": 5.83}, "HSE06": {"top": {"ionisation_energy": 8.92, "electron_affinity": 3.19}, "bottom": {"ionisation_energy": 7.54, "electron_affinity": 1.81}, "gap": 5.73}}, "change_in_the_crystal's_ionisation_energy_from_the_bare_film_as_the_faces'_mean": {"r²SCAN+rVV10": -0.01, "one-shot HSE06": -0.01, "HSE06": -0.03, "methods_agree_on_the_sign": "too close to tell"}}, "r²SCAN+rVV10_structure": {"about": "Coordinations are Hoppe's effective ones, with their weighted bond lengths. An anion's charge is Bader's, with its hydrogens'. A face's anions are those down to 1.2 Å under its outer layer of cations.", "space_group_within_0.05_A": "P1", "its_cut_leaves_two_like_faces": false, "the_crystal": {"coordination": 6.8, "bond_A": 2.139, "bader_charge_e": 2.67, "anions": ["4 O on 3 cations at 2.11 Å, -1.33 e", "4 O on 4 cations at 2.18 Å, -1.34 e"]}, "layers_of_cations_from_the_top": {"coordination": [5.7, 6.7, 5.4], "bond_A": [2.092, 2.147, 2.064], "bader_charge_e": [2.65, 2.67, 2.64]}, "spacings_between_them_A": [2.481, 2.408], "their_changes_from_the_crystal's_percent": [-2.0, -4.8], "each_face's_anions_and_any_foreign_ones_inside": {"top": ["1 F on 2 cations at 2.16 Å, -0.76 e", "1 O on 2 cations at 1.99 Å, -1.20 e", "2 O on 3 cations at 2.16 Å, -1.34 e"], "bottom": ["1 F on 2 cations at 2.25 Å, -0.78 e", "1 O on 2 cations at 2.01 Å, -1.29 e", "1 O on 3 cations at 2.15 Å, -1.26 e", "2 O on 4 cations at 2.20 Å, -1.35 e"]}, "cell_A": [[5.038, 0.0, 0.0], [-0.002, 5.249, 0.0], [0.0, 0.0, 21.5]], "fractional_positions": {"F": "0.4531 0.2183 0.6739; 0.4291 0.1953 0.3261", "O": "0.5259 0.7188 0.6680; 0.0749 0.6228 0.5924; 0.9319 0.1191 0.5908; 0.4610 0.2503 0.5583; 0.5437 0.7541 0.5511; 0.0904 0.8766 0.4798; 0.8890 0.3971 0.4784; 0.4294 0.2396 0.4430; 0.5309 0.7362 0.4317; 0.8724 0.0956 0.3847; 0.0662 0.6225 0.3607", "Zr": "0.7126 0.4757 0.6161; 0.2576 0.5215 0.5015; 0.7373 0.4440 0.3863", "Hf": "0.2974 0.9498 0.6143; 0.7352 0.0365 0.4981; 0.2322 0.9587 0.3894"}}, "notes_on_the_results": {"doubts": ["The bare film that its change counts from is only metastable, 0.79 J/m² over one that has left the phase, in r²SCAN+rVV10."]}, "run_times": ["a crystal's r²SCAN+rVV10 relaxation in VASP, with steps from PET-MAD, 6 runs (12 to 24 atoms): 219 to 776 s each on 16 vCPUs (AMD EPYC, Intel Xeon).", "a search of the faces with the learned potential PET-MAD, 5 runs (18 to 19 atoms): 98 to 371 s each on 16 vCPUs (AMD EPYC, Intel Xeon).", "a film's r²SCAN+rVV10 relaxation in VASP, with steps from PET-MAD, 4 runs (18 to 19 atoms): 250 to 456 s each on 8 vCPUs (AMD EPYC, Intel Xeon).", "relaxations with the learned potential PET-MAD, 4 runs (18 to 19 atoms): 29 to 31 s each on 8 vCPUs (AMD EPYC).", "a film's single points in VASP, in r²SCAN+rVV10, r²SCAN, PBEsol and the LDA, with Bader's charges by critic2, 2 runs (18 to 19 atoms): 301 to 383 s each on 8 vCPUs (AMD EPYC, Intel Xeon).", "a film's one-shot HSE06 single point in VASP, after one in r²SCAN+rVV10, 2 runs (18 to 19 atoms): 135 to 154 s each on 16 vCPUs (AMD EPYC).", "a film's HSE06 single point in VASP, after one in r²SCAN+rVV10, 2 runs (18 to 19 atoms): 691 to 896 s each on 16 vCPUs (AMD EPYC).", "a crystal's single points in VASP, in r²SCAN+rVV10, r²SCAN, PBEsol and the LDA, with Bader's charges by critic2 (12 atoms): 192 s on 8 vCPUs (AMD EPYC).", "a crystal's one-shot HSE06 single point in VASP, after one in r²SCAN+rVV10, 3 runs (12 atoms): 125 to 210 s each on 8 vCPUs (AMD EPYC).", "a crystal's HSE06 single point in VASP, after one in r²SCAN+rVV10 (12 atoms): 576 s on 16 vCPUs (Intel Xeon).", "a crystal's single points in VASP, in r²SCAN+rVV10, r²SCAN, PBEsol and the LDA, with Bader's charges by critic2, 2 runs (12 atoms): 215 to 322 s each on 16 vCPUs (AMD EPYC).", "a crystal's HSE06 single point in VASP, after one in r²SCAN+rVV10, 2 runs (12 atoms): 929 to 1,308 s each on 32 vCPUs (AMD EPYC).", "a molecule's r²SCAN+rVV10 relaxation in VASP, and its single points in the other functionals, 2 runs (2 to 3 atoms): 457 to 496 s each on 16 vCPUs (AMD EPYC)."]}